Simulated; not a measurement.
{"formula": "BaV2O5", "space_group": "Pmmn", "property": "electronic permittivity and Born charges", "method": {"name": "HSE06 perturbation theory, with the ions held, on the structure from r²SCAN+U (U = 1 eV on V), in its magnetic order", "program": "dft", "known_error": "In our tests of HSE06 on 15 magnetic insulators, beside four in which it gave no value or didn't finish, the electronic permittivity was typically 6% from the measured one, and no crystal's mean error was much over 10%, except in two compounds of Eu, whose values were 20 and 51% too high."}, "notes": ["The indices and the reflectance, at normal incidence, hold well below the gap and above the vibrations, and the polarisability is by Clausius and Mossotti's relation. A single permittivity is a mean over directions, and the single index and the reflectance follow from the mean electronic permittivity. The principal indices are listed lowest first, and the birefringence is their spread.", "Tensors have x along a and y in the plane of a and b, and a Born tensor is that of the atom at its site's listed position, with a row for each direction of the field. An element's sites are numbered in the structure's order.", "The structure's stability wasn't tested in HSE06.", "The remaining notes are on the crystal's structure and ground state.", "r²SCAN+U can choose the wrong magnetic order, or give one to a crystal that really has none.", "A U can give moments to a compound with one d electron that really has none, as it does the metal SrVO₃, and VO₂, whose ions really pair."], "values": {"electronic_permittivity": 3.77, "refractive_index": 1.94, "principal_refractive_indices": [1.912, 1.949, 1.964], "birefringence": 0.051, "reflectance_below_the_gap": 0.102, "electronic_polarisability_Å3_per_formula_unit": 13.3, "electronic_permittivity_tensor": [[3.8, 0, 0], [0, 3.86, 0], [0, 0, 3.66]], "born_charges_e": [{"site": "Ba", "mean": 2.86, "tensor": [[2.79, 0, 0], [0, 2.43, 0], [0, 0, 3.36]]}, {"site": "V", "mean": 3.68, "tensor": [[3.81, 0, 0], [0, 4.0, -0.22], [0, 0.13, 3.24]]}, {"site": "O1", "mean": -2.43, "tensor": [[-1.49, 0, 0], [0, -3.82, 0], [0, 0, -1.97]]}, {"site": "O2", "mean": -2.17, "tensor": [[-3.33, 0, 0], [0, -2.18, -0.32], [0, -0.22, -0.99]]}, {"site": "O3", "mean": -1.74, "tensor": [[-1.14, 0, 0], [0, -1.12, 0.68], [0, 0.36, -2.94]]}]}, "structure": {"origin_choice": 2, "cell": {"a": 3.852, "b": 10.876, "c": 5.546}, "sites": [["Ba", "2a", 0.25, 0.25, 0.112], ["V", "4e", 0.25, 0.5947, 0.4026], ["O", "2b", 0.25, 0.75, 0.5597], ["O", "4e", 0.25, 0.0739, 0.506], ["O", "4e", 0.25, 0.6086, 0.1066]], "relaxed_in": "r²SCAN+U (U = 1 eV on V)", "starting_structure": "a guess, made by putting other elements into another crystal's structure, and relaxing or resizing it with learned potentials"}, "ground_state": {"method": "r²SCAN+U", "program": "dft", "energy_above_hull_meV_per_atom": 37, "magnetic_order": "antiferromagnetic"}, "run_times": {"this_property": ["HSE06 single point (16 atoms, 24 k-points, spin-polarised): 2.2 min on 16 vCPUs (AMD EPYC).", "HSE06 DFPT permittivity and Born charges with their ground state (16 atoms, 24 k-points, spin-polarised): 11 min on 32 vCPUs (AMD EPYC).", "Together these used 6.6 vCPU-hours."]}}